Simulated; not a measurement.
{"formula": "C9H16BNS", "space_group": "Cc", "property": "electric field gradients and quadrupole couplings", "method": {"name": "r²SCAN+rVV10", "program": "dft", "known_error": "In our tests on 74 crystals, 83 quadrupole couplings of various elements lay typically 10% from the measured ones, and within 25% four times in five, though small ones can be far off."}, "notes": ["The gradients are for atoms at rest. Vzz is the tensor's principal value of largest size. A coupling is the size of eQVzz/h, for the isotope's tabulated quadrupole moment Q (Stone, IAEA, INDC(NDS)-0833, 2021). A site's number counts its element's sites in the structure's order.", "Our tests had no ²H, and no ¹⁴N in a molecule. Where water or a CH₃, NH₃ or NH₄ group turns, a measured coupling is an average, and can be far smaller.", "The remaining notes are on the crystal's structure and ground state.", "In a crystal of molecules, the gap in r²SCAN+rVV10 was typically 35 to 45% narrower than by G₀W₀ in our tests."], "structure": {"cell": {"a": 5.863, "b": 26.057, "c": 7.153, "beta": 112.7}, "sites": [["C", "4a", 0, 0.0164, 0], ["C", "4a", 0.0288, 0.0976, 0.846], ["C", "4a", 0.0537, 0.3303, 0.6455], ["C", "4a", 0.141, 0.0556, 0.9672], ["C", "4a", 0.1302, 0.4388, 0.2903], ["C", "4a", 0.2433, 0.4806, 0.4104], ["C", "4a", 0.2709, 0.399, 0.2567], ["C", "4a", 0.4149, 0.3813, 0.8284], ["C", "4a", 0.4599, 0.2937, 0.7352], ["H", "4a", 0.021, 0.1957, 0.6334], ["H", "4a", 0.0616, 0.3438, 0.5037], ["H", "4a", 0.0874, 0.016, 0.5954], ["H", "4a", 0.1038, 0.12, 0.4406], ["H", "4a", 0.1399, 0.1281, 0.8213], ["H", "4a", 0.1488, 0.2063, 0.3476], ["H", "4a", 0.1306, 0.4893, 0.9353], ["H", "4a", 0.2051, 0.2658, 0.9759], ["H", "4a", 0.3414, 0.0537, 0.0369], ["H", "4a", 0.3032, 0.4068, 0.8791], ["H", "4a", 0.383, 0.2552, 0.7201], ["H", "4a", 0.414, 0.3946, 0.6837], ["H", "4a", 0.4562, 0.3069, 0.589], ["H", "4a", 0.4419, 0.144, 0.1952], ["H", "4a", 0.4302, 0.0636, 0.7209], ["H", "4a", 0.4766, 0.2082, 0.1254], ["B", "4a", 0.3083, 0.3069, 0.016], ["N", "4a", 0.3079, 0.3289, 0.8041], ["S", "4a", 0.1051, 0.3462, 0.1145]], "relaxed_in": "r²SCAN+rVV10", "starting_structure": "a measured one from the Crystallography Open Database"}, "values": {"sites": {"C1": {"Vzz_1e21_V_per_m2": 2.65, "asymmetry": 0.11}, "C2": {"Vzz_1e21_V_per_m2": 2.4, "asymmetry": 0.14}, "C3": {"Vzz_1e21_V_per_m2": 3.51, "asymmetry": 0.1}, "C4": {"Vzz_1e21_V_per_m2": 2.96, "asymmetry": 0.17}, "C5": {"Vzz_1e21_V_per_m2": 2.36, "asymmetry": 0.25}, "C6": {"Vzz_1e21_V_per_m2": 3.04, "asymmetry": 0.16}, "C7": {"Vzz_1e21_V_per_m2": -2.58, "asymmetry": 0.74}, "C8": {"Vzz_1e21_V_per_m2": 3.46, "asymmetry": 0.04}, "C9": {"Vzz_1e21_V_per_m2": 3.52, "asymmetry": 0.07}, "H1": {"Vzz_1e21_V_per_m2": 1.86, "asymmetry": 0.05, "isotope": "2H", "quadrupole_coupling_size_MHz": 0.128, "highest_NQR_line_MHz": 0.098}, "H2": {"Vzz_1e21_V_per_m2": 2.69, "asymmetry": 0.09, "isotope": "2H", "quadrupole_coupling_size_MHz": 0.186, "highest_NQR_line_MHz": 0.143}, "H3": {"Vzz_1e21_V_per_m2": 2.93, "asymmetry": 0.07, "isotope": "2H", "quadrupole_coupling_size_MHz": 0.203, "highest_NQR_line_MHz": 0.155}, "H4": {"Vzz_1e21_V_per_m2": 2.71, "asymmetry": 0.08, "isotope": "2H", "quadrupole_coupling_size_MHz": 0.187, "highest_NQR_line_MHz": 0.144}, "H5": {"Vzz_1e21_V_per_m2": 2.86, "asymmetry": 0.06, "isotope": "2H", "quadrupole_coupling_size_MHz": 0.198, "highest_NQR_line_MHz": 0.151}, "H6": {"Vzz_1e21_V_per_m2": 2.76, "asymmetry": 0.07, "isotope": "2H", "quadrupole_coupling_size_MHz": 0.19, "highest_NQR_line_MHz": 0.146}, "H7": {"Vzz_1e21_V_per_m2": 2.87, "asymmetry": 0.06, "isotope": "2H", "quadrupole_coupling_size_MHz": 0.198, "highest_NQR_line_MHz": 0.151}, "H8": {"Vzz_1e21_V_per_m2": 1.83, "asymmetry": 0.05, "isotope": "2H", "quadrupole_coupling_size_MHz": 0.127, "highest_NQR_line_MHz": 0.097}, "H9": {"Vzz_1e21_V_per_m2": 2.86, "asymmetry": 0.06, "isotope": "2H", "quadrupole_coupling_size_MHz": 0.197, "highest_NQR_line_MHz": 0.151}, "H10": {"Vzz_1e21_V_per_m2": 2.78, "asymmetry": 0.07, "isotope": "2H", "quadrupole_coupling_size_MHz": 0.192, "highest_NQR_line_MHz": 0.148}, "H11": {"Vzz_1e21_V_per_m2": 2.73, "asymmetry": 0.07, "isotope": "2H", "quadrupole_coupling_size_MHz": 0.189, "highest_NQR_line_MHz": 0.145}, "H12": {"Vzz_1e21_V_per_m2": 2.72, "asymmetry": 0.08, "isotope": "2H", "quadrupole_coupling_size_MHz": 0.188, "highest_NQR_line_MHz": 0.144}, "H13": {"Vzz_1e21_V_per_m2": 2.7, "asymmetry": 0.08, "isotope": "2H", "quadrupole_coupling_size_MHz": 0.187, "highest_NQR_line_MHz": 0.144}, "H14": {"Vzz_1e21_V_per_m2": 2.75, "asymmetry": 0.07, "isotope": "2H", "quadrupole_coupling_size_MHz": 0.19, "highest_NQR_line_MHz": 0.146}, "H15": {"Vzz_1e21_V_per_m2": 2.89, "asymmetry": 0.07, "isotope": "2H", "quadrupole_coupling_size_MHz": 0.2, "highest_NQR_line_MHz": 0.153}, "H16": {"Vzz_1e21_V_per_m2": 2.7, "asymmetry": 0.07, "isotope": "2H", "quadrupole_coupling_size_MHz": 0.186, "highest_NQR_line_MHz": 0.143}, "B": {"Vzz_1e21_V_per_m2": -1.71, "asymmetry": 0.76, "Vzz_axis": "at 33° to the line to its nearest atom, an H", "isotope": "11B", "quadrupole_coupling_size_MHz": 1.68, "highest_NQR_line_MHz": 0.917}, "N": {"Vzz_1e21_V_per_m2": -4.57, "asymmetry": 0.03, "isotope": "14N", "quadrupole_coupling_size_MHz": 2.26, "highest_NQR_line_MHz": 1.71}, "S": {"Vzz_1e21_V_per_m2": 19.8, "asymmetry": 0.62, "isotope": "33S", "quadrupole_coupling_size_MHz": 33.2, "highest_NQR_line_MHz": 17.7}}}, "ground_state": {"method": "r²SCAN+rVV10", "program": "dft", "energy_above_hull_meV_per_atom": 165, "magnetic_order": "none"}, "notes_on_the_results": {"notes": ["By Löwdin's projections, B's p orbital along the axis of Vzz holds 1.03 electrons, and the two across it 0.70 each on average. These counts move charge from anions to cations, so they compare only between sites with like neighbours, and to about 0.03 electron. In our tests such counts followed large changes of a gradient, but not always those of about 10%."]}, "run_times": {"this_property": ["r²SCAN+rVV10 single point with electric field gradients (56 atoms, 100 k-points): 26 s on 16 vCPUs (AMD EPYC).", "r²SCAN+rVV10 single point (56 atoms, 100 k-points): 43 s on 16 vCPUs (AMD EPYC).", "Together these used 18 vCPU-minutes."]}}